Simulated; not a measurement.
{"formula": "Rb2CuAuBr6", "space_group": "I4/mmm", "property": "Mössbauer parameters", "of": {"nucleus": "197Au"}, "method": {"name": "r²SCAN+rVV10", "program": "dft", "known_error": "Those of linear gold(I) were 11 to 38% too small, and those of square-planar gold(III) up to 1.9 mm/s off, most of all where the measured one is near zero."}, "notes": ["Spin–orbit coupling is left out, which can move the gradients at and beside Au. In our tests it moved some heavy elements' by next to nothing, and Bi's in Bi₂Se₃ by over half.", "The remaining notes are on the crystal's structure and ground state.", "r²SCAN+rVV10 puts Cu's and Ag's filled d levels too high, so such a compound's gap is typically 1 to 2 eV too narrow, and can close."], "values": {"sites": {"Au": {"isomer_shift_mm_per_s": null, "quadrupole_splitting_mm_per_s": 0.08, "Vzz_1e21_V_per_m2": 0.8, "asymmetry": 0, "Vzz_axis": "along c"}}}, "structure": {"cell": {"a": 7.419, "c": 10.958}, "sites": [["Rb", "4d", 0, 0.5, 0.25], ["Cu", "2a", 0, 0, 0], ["Au", "2b", 0, 0, 0.5], ["Br", "4e", 0, 0, 0.2115], ["Br", "8h", 0.2619, 0.2619, 0]], "relaxed_in": "r²SCAN+rVV10", "starting_structure": "a calculated one from the Open Quantum Materials Database"}, "ground_state": {"method": "r²SCAN+rVV10", "program": "dft", "energy_above_hull_meV_per_atom": 0, "magnetic_order": "none"}, "notes_on_the_results": {"notes": ["The parameters are for atoms at rest. Velocities are for the γ ray of 77.3 keV. The splitting has the sign of eQVzz, for the ground level's tabulated quadrupole moment Q of +547 mb (Stone, IAEA, INDC(NDS)-0833, 2021).", "At Au the isomer shift comes out as −0.60 mm/s.", "By Löwdin's projections in the DFT code, Au's d orbitals hold 9.46 electrons, and dxy + dx²−y² − (dxz + dyz)/2 − dz² is −0.40, with z along the axis of Vzz. These counts move charge from anions to cations, so they compare only between sites with like neighbours, and to about 0.03 electron. A positive imbalance makes Vzz more positive, but uneven p orbitals, which aren't counted, often outweigh it.", "The isomer shift is against a source in Pt, from the density at the nucleus by a straight line that is fitted to the measured shifts of 12 sites. It misses those by nearly a fifth of their range, so the shift isn't given as a value."]}, "run_times": {"this_property": ["r²SCAN+rVV10 single point with electric field gradients (10 atoms, 5×5×5 k-mesh): 11 s on 4 vCPUs (Intel Xeon).", "r²SCAN+rVV10 single point (10 atoms, 5×5×5 k-mesh): 17 s on 4 vCPUs (Intel Xeon).", "Together these used 1.9 vCPU-minutes."]}}